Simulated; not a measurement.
{"formula": "Cs3Sn4Br12", "space_group": "Im-3m", "property": "plasma frequency and Fermi velocity", "method": {"name": "r²SCAN+rVV10", "program": "The DFT code and BoltzTraP2 26.3.1", "known_error": "In our tests on 28 metals, its plasma frequencies missed the measured ones by 13% in the median and were mostly too high, most of all in the magnets Fe and FeSn, at 1.7 and 2.6 times the measured."}, "notes": ["BoltzTraP2 interpolated the bands from 23 irreducible k-points. The sums over the Fermi surface are at 300 K, without spin–orbit coupling. The plasma frequency is Drude's, unscreened. All electrons are taken to have one mean free path λ, which isn't calculated. Correlations that make electrons heavier are left out."], "caution": "The crystal's structure or ground state is in some doubt; see the notes after the results.", "values": {"plasma_frequency_eV": 2.21, "rms_fermi_velocity_1e5_m_per_s": 7.78, "resistivity_times_mean_free_path_1e-16_ohm_m2": 79.3}, "structure": {"cell": {"a": 11.375}, "sites": [["Cs", "6b", 0, 0.5, 0.5], ["Sn", "8c", 0.25, 0.25, 0.25], ["Br", "24h", 0, 0.2547, 0.2547]], "relaxed_in": "r²SCAN+rVV10", "starting_structure": "a calculated one from the Alexandria database"}, "ground_state": {"method": "r²SCAN+rVV10", "program": "dft", "energy_above_hull_meV_per_atom": 48, "magnetic_order": "none"}, "notes_on_the_results": {"notes": ["On their own k-mesh, these sums have 0.12 states per eV and atom at the Fermi level.", "The remaining notes are on the crystal's structure and ground state.", "The crystal's relaxation began in space group Im-3 with 19 atoms in the primitive cell, and ended within 0.03 Å of the higher symmetry of space group Im-3m.", "In our runs, under 1% of the halogen-rich crystals that began from a measured structure were metals without moments. So the real crystal may distort, split its valences or take moments, and have a gap, though HSE06 seldom opened one in such a metal's own structure."]}, "run_times": {"this_property": ["r²SCAN+rVV10 single point with band energies, 3 runs (19 atoms, 4×4×4 k-mesh): from 6 s (bands at 11 k-points) to 84 s (bands at 320 k-points) on 16 vCPUs (Intel Xeon), summing to 1.7 min.", "BoltzTraP2, band interpolation and Boltzmann transport, 2 runs (19 atoms, 3 bands): 3 s (11 irreducible k-points) and 3 s (23 irreducible k-points) on 4 vCPUs (Intel Xeon).", "Together these used 27 vCPU-minutes."]}}